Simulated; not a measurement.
{"formula": "BaAlSiH", "space_group": "P3m1", "property": "effective masses", "method": {"name": "r²SCAN without spin–orbit coupling or phonons, as the bare bands' conductivity masses, averaged over each edge's carriers at 300 K", "program": "The DFT code and BoltzTraP2 26.3.1", "known_error": "In our tests against HSE06 with spin–orbit coupling, r²SCAN's mean masses were 8% off for the electrons of 12 semiconductors and 13% off for the holes of nine, which were mostly too light."}, "notes": ["A carrier's mass is the harmonic mean over directions.", "The distance to the next band is the least at one k-point, among the states within 0.1 eV of the edge.", "Coordinates of k are in the reciprocal axes of the conventional cell."], "values": {"electron_mass_mₑ": 0.42, "electron_masses_by_direction_mₑ": {"in the ab plane": 0.31, "along c": 1.3}, "electron_density_of_states_mass_mₑ": 1.9, "effective_density_of_conduction_states_at_300_K_per_cm3": 6.4e+19, "conduction_bottom_at": "near k = (0.47, 0, 0.06)", "distance_to_the_next_conduction_band_eV": 1.57, "hole_mass_mₑ": 0.81, "hole_masses_by_direction_mₑ": {"in the ab plane": 0.67, "along c": 1.4}, "hole_density_of_states_mass_mₑ": 1.4, "effective_density_of_valence_states_at_300_K_per_cm3": 4.3e+19, "valence_top_at": "near k = (0.02, 0.02, 0.5)", "distance_to_the_next_valence_band_eV": 0.02}, "structure": {"cell": {"a": 4.318, "c": 5.257}, "sites": [["Ba", "1a", 0, 0, 0], ["Al", "1b", "1/3", "2/3", 0.4622], ["Si", "1c", "2/3", "1/3", 0.5419], ["H", "1b", "1/3", "2/3", 0.1338]], "relaxed_in": "r²SCAN", "starting_structure": "a calculated one from the Materials Project"}, "ground_state": {"method": "r²SCAN", "program": "dft", "energy_above_hull_meV_per_atom": 0, "magnetic_order": "none"}, "notes_on_the_results": {"notes": ["The interpolation failed our checks on a uniform k-mesh of 800 points, so these masses are from one of 2,112, with any finer points near the band edges.", "The remaining notes are on the crystal's structure and ground state.", "At its size, the gap in r²SCAN is typically 20 to 40% too narrow, by our tests, and can be under half the real one."]}, "run_times": {"this_property": ["r²SCAN single point with band energies, 10 runs (4 atoms, 135 k-points): from 3 s (bands at 2 k-points) to 9 s (bands at 320 k-points) on 4 vCPUs (AMD EPYC), summing to 73 s.", "r²SCAN single point with band energies, 2 runs (4 atoms, 135 k-points): 7 s (bands at 732 k-points) and 8 s (bands at 718 k-points) on 16 vCPUs (AMD EPYC).", "BoltzTraP2, band interpolation and Boltzmann transport (4 atoms, 4 bands, 574 irreducible k-points): 10 s on 4 vCPUs (Intel Xeon).", "BoltzTraP2, band interpolation and Boltzmann transport (4 atoms, 4 bands, 1,620 irreducible k-points): 47 s on 32 vCPUs (AMD EPYC).", "Together these used 35 vCPU-minutes."]}}